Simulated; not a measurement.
{"formula": "Ba2SrSc2O6", "space_group": "I4/mmm", "property": "lattice thermal conductivity", "of": {"temperature_K": 300}, "method": {"name": "the phonons' Boltzmann equation with three-phonon, four-phonon and isotope scattering, and wave-like tunnelling between branches, on forces from r²SCAN", "program": "The DFT code, phono3py 4.13 and FourPhonon 1.3, with our own scripts for the force constants", "known_error": "In our test of r²SCAN near 300 K on 44 crystals that are bonded in three dimensions, it lay typically 13% above single crystals' measured values and 50% above polycrystals', and one in ten was off by a factor of 2."}, "notes": ["The crystal is taken as perfectly ordered, and any mixing of its elements on one kind of site, as in a solid solution, would usually lower the conductivity, and greatly if their masses differ widely.", "The conductivity is a mean over directions, for the perfect lattice as it is at 0 K, whether or not that survives to this temperature.", "The force constants were fitted to the forces in 80 randomly displaced supercells, with Born charges found by perturbation theory with r²SCAN.", "The strongest bonds set the cubic forces' share, which says little of a loosely held atom.", "The carriers' medians are weighted by the heat that each mode carries, and that of the free path needn't be the product of the other two. These medians follow whichever modes still carry the heat, so more scattering can raise them.", "Branches are counted from the lowest at each wavevector.", "The phonons' mesh has 726 wavevectors, and a listed mode's share of the heat is that of all its equivalent wavevectors together. The modes nearest Γ also stand for the longer waves that the mesh misses, so their shares, and those of the lowest frequencies, depend on the mesh.", "Tunnelling between branches is in the conductivity, and is left out of the shares of the heat and of the medians.", "Wavevectors q are in the reciprocal axes of the conventional cell.", "The remaining notes are on the crystal's structure and ground state.", "The gap in r²SCAN is typically 20 to 30% too narrow, by our tests."], "values": {"conductivity_W_per_m_K": 4.0, "conductivity_by_axis_W_per_m_K": {"a": 4.8, "b": 4.8, "c": 2.5}, "isotopically_pure_conductivity_W_per_m_K": 4.1, "conductivity_in_100_nm_grains_W_per_m_K": 3.2, "conductivity_by_axis_within_one_100_nm_grain_W_per_m_K": {"a": 3.9, "b": 3.9, "c": 1.7}, "frequency_below_which_heat_is_carried_in_100_nm_grains_cm-1": {"50%": 99, "90%": 358}, "percent_of_heat_by_the_lowest_three_branches_in_100_nm_grains": 43, "lattice_thermal_diffusivity_mm2_per_s": 1.9, "isochoric_heat_capacity_MJ_per_m3_K": 2.18, "heat_carriers": {"median_free_path_nm": 13, "median_speed_km_per_s": 2.8, "median_lifetime_ps": 6.0, "percent_of_heat_capacity_that_carries_half_the_heat": 1.8}, "frequency_below_which_heat_is_carried_cm-1": {"50%": 69, "90%": 346}, "percent_of_heat_by_frequency_cm-1": {"0 to 50": 38, "50 to 100": 24, "100 to 150": 6, "150 to 200": 4, "200 to 250": 6, "250 to 300": 7, "300 to 350": 7, "350 to 400": 5, "over 400": 4}, "percent_of_heat_by_branch": {"1": 18, "2": 19, "3": 17, "4": 2, "5": 5, "6": 1, "7 to 33": 37}, "modes_that_carry_the_most_heat": [{"branch": 3, "at": "q = (1/11, 0, 0)", "equivalent_wavevectors": 4, "frequency_cm-1": 41, "speed_km_per_s": 5.2, "lifetime_ps": 21, "percent_of_heat": 4.2}, {"branch": 3, "at": "q = (1/11, 0, 1/3)", "equivalent_wavevectors": 8, "frequency_cm-1": 49, "speed_km_per_s": 5.0, "lifetime_ps": 14, "percent_of_heat": 4.0}, {"branch": 2, "at": "q = (1/11, 0, 0)", "equivalent_wavevectors": 4, "frequency_cm-1": 30, "speed_km_per_s": 3.8, "lifetime_ps": 34, "percent_of_heat": 3.6}, {"branch": 2, "at": "q = (1/11, 0, 1/3)", "equivalent_wavevectors": 8, "frequency_cm-1": 33, "speed_km_per_s": 3.5, "lifetime_ps": 22, "percent_of_heat": 3.1}, {"branch": 3, "at": "q = (0, 0, 1/3)", "equivalent_wavevectors": 2, "frequency_cm-1": 30, "speed_km_per_s": 5.5, "lifetime_ps": 44, "percent_of_heat": 3.0}, {"branch": 1, "at": "q = (1/11, 0, 1/3)", "equivalent_wavevectors": 8, "frequency_cm-1": 29, "speed_km_per_s": 3.0, "lifetime_ps": 29, "percent_of_heat": 2.9}, {"branch": 1, "at": "q = (1/11, 0, 0)", "equivalent_wavevectors": 4, "frequency_cm-1": 22, "speed_km_per_s": 3.0, "lifetime_ps": 39, "percent_of_heat": 2.4}, {"branch": 2, "at": "q = (1/11, 1/11, 1/3)", "equivalent_wavevectors": 8, "frequency_cm-1": 38, "speed_km_per_s": 3.2, "lifetime_ps": 16, "percent_of_heat": 1.6}], "heat_capacity_weighted_anharmonic_linewidth_percent_of_frequency": 2.5, "cubic_forces_at_classical_thermal_displacements_percent_of_harmonic": 15, "four_phonon_percent_of_heat_carrying_phonons_scattering": 8, "tunnelling_percent_of_conductivity": 8}, "structure": {"cell": {"a": 4.109, "c": 20.813}, "sites": [["Ba", "4e", 0, 0, 0.1801], ["Sr", "2a", 0, 0, 0], ["Sc", "4e", 0, 0, 0.4031], ["O", "4e", 0, 0, 0.3082], ["O", "8g", 0, 0.5, 0.079]], "relaxed_in": "r²SCAN", "starting_structure": "a calculated one from the Open Quantum Materials Database"}, "ground_state": {"method": "r²SCAN", "program": "dft", "energy_above_hull_meV_per_atom": 0, "magnetic_order": "none"}, "notes_on_the_results": {"notes": ["The conductivity would be 9% higher without four-phonon scattering, and 1% lower in the relaxation-time approximation.", "Our own correction for the longest sound waves, which phono3py's mesh samples poorly, gives 11% of the conductivity.", "The grains' walls are taken to scatter every phonon. The conductivity in grains includes 0.31 W/(m K) of tunnelling, which was calculated again with the walls' scattering added to the modes' widths. The values by axis within one grain include tunnelling.", "Tunnelling isn't calculated again for the mean values without four-phonon scattering and with one isotope of each element, but is held at 0.31 W/(m K).", "By the fitted force constants, the lowest optical mode at Γ is 69 cm⁻¹, moving the atoms mostly perpendicular to c, with 80% of its kinetic energy on Ba and 12% on Sc; and the lowest mode of the waves that double the cell, at the zone-boundary point q = (0, 0, 1), is 42 cm⁻¹, moving the atoms mostly perpendicular to c, with 77% of its kinetic energy on Ba, 12% on Sc and 11% on O. A mode can be low because its atoms are heavy, so these shares needn't show which atom is held most loosely.", "A separate calculation of its harmonic spectrum, by frozen waves, found no imaginary mode at its own wavevectors."]}, "run_times": {"this_property": ["Drawing of randomly displaced supercells: 1 s on 4 vCPUs (Intel Xeon).", "r²SCAN single point, 40 runs: from 11 s (33 atoms, 6 k-points) to 23 s (33 atoms, 12 k-points) on 4 vCPUs (AMD EPYC), summing to 12 min.", "r²SCAN single point, 44 runs: from 7 s (55 atoms, 6 k-points) to 12 s (55 atoms, 2×2×2 k-mesh) on 16 vCPUs (AMD EPYC), summing to 7.1 min.", "r²SCAN DFPT permittivity and Born charges with their ground state (11 atoms, 64 k-points, further k-points of its own for the field's response): 20 s on 4 vCPUs (AMD EPYC).", "phono3py and FourPhonon, phonon Boltzmann transport with three-phonon scattering and randomly sampled four-phonon processes, after a fit of force constants to given forces (11 atoms, 726 three-phonon q-points): 4.3 min on 16 vCPUs (AMD EPYC).", "Together these used 3.9 vCPU-hours."]}}